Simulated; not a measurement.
{"formula": "YNiSi", "space_group": "P-6m2", "property": "relaxed structure and formation energy", "method": {"name": "r²SCAN", "program": "dft", "known_error": "On alloys and other crystals with few anions or none in our tests, it missed measured formation enthalpies by 0.05 eV per atom and volumes by 1.5% on average. Its competing phases and elements may have used any of our builds. Put on one zero, their energies agreed within 0.13 meV per atom in nine of ten, but about one magnetic run in fifty ended in another state."}, "notes": ["A learned potential took the relaxation's first steps, and DFT finished it. No distortion of lower symmetry was looked for, except any that an order of spins or orbitals brings, so the crystal may be unstable against one.", "The hull is built from a list of measured and predicted phases of these elements, in the same method. Most of those were relaxed by a learned potential and then loosely by DFT, which in a few left the potential's cell as it was.", "In our tests the cohesive energies of 22 transition metals missed by 0.4 eV per atom on average, and a compound carries its elements' errors in proportion.", "The states at the Fermi level are averaged over about 0.1 eV.", "The formation energy is relative to hcp Y (ferromagnetic in r²SCAN, unlike the real metal; the moments lower that metal by about 40 meV per Y atom), ferromagnetic fcc Ni and diamond Si."], "caution": "Some of these results are doubtful; see the notes after them.", "values": {"formation_energy_eV_per_atom": -0.811, "energy_above_hull_meV_per_atom": 27, "cohesive_energy_eV_per_atom": 5.29, "band_gap_eV": 0.0, "states_at_fermi_level_per_eV_per_atom": 0.87, "unenhanced_sommerfeld_coefficient_mJ_per_K2_per_mol_of_atoms": 2.05, "density_g_per_cm3": 5.35, "volume_Å3_per_atom": 18.19, "magnetic_order": "none", "dimensions_of_bonding": 3, "is_polar": false, "nearest_neighbours_Å": {"Ni–Si": 2.27, "Y–Ni": 3.05}, "neighbours": {"Y": "6 Ni at 3.05 Å and 6 Si at 3.05 Å", "Ni": "3 Si at 2.27 Å and 6 Y at 3.05 Å", "Si": "3 Ni at 2.27 Å and 6 Y at 3.05 Å"}, "shortest_distances_of_other_pairs_Å": {"Y–Y": 3.93, "Ni–Ni": 3.93, "Si–Si": 3.93}, "lowest_mixture_of_other_formulas": [{"formula": "Y3Ni4Si4", "space_group": "Immm", "share_of_atoms": 0.611, "formation_energy_eV_per_atom": -0.854, "structure_is_by_analogy": true}, {"formula": "Y3NiSi2", "space_group": "Pnma", "share_of_atoms": 0.267, "formation_energy_eV_per_atom": -0.809, "structure_is_by_analogy": true}, {"formula": "Y3Ni6Si2", "space_group": "Im-3m", "share_of_atoms": 0.122, "formation_energy_eV_per_atom": -0.635, "structure_is_from": "the Materials Project"}], "energy_above_that_mixture_meV_per_atom": 4}, "structure": {"cell": {"a": 3.934, "c": 4.07}, "sites": [["Y", "1a", 0, 0, 0], ["Ni", "1d", "1/3", "2/3", 0.5], ["Si", "1f", "2/3", "1/3", 0.5]], "relaxed_in": "r²SCAN", "before_relaxation": {"source": "a calculated one from the Alexandria database", "space_group": "P-6m2", "cell": {"a": 4.035, "c": 3.855}, "sites": [["Y", "1a", 0, 0, 0], ["Ni", "1d", "1/3", "2/3", 0.5], ["Si", "1f", "2/3", "1/3", 0.5]]}}, "notes_on_the_results": {"notes": ["The crystal lies 27 meV per atom above another structure of this formula, one built by analogy with a form of CeNiSi, in space group I4_1md. That structure has a formation energy of −0.839 eV per atom and 18.0 Å³ per atom, and is listed with 6 atoms in its primitive cell. On its own mesh of k-points, that structure's gap is zero in r²SCAN.", "Another structure of this formula, one from the Materials Project in space group Pnma, lies 19 meV per atom below the crystal.", "No lower state came from starting with parallel or opposed spins."]}, "run_times": {"relaxation_and_ground_state": ["The learned potential PET-OMat, first guess at the structure, which DFT may not use (3 atoms): 6 s on 4 vCPUs (Intel Xeon).", "r²SCAN single point, 15 runs: from 6 s (3 atoms, 9×9×9 k-mesh, light settings) to 46 s (6 atoms, 450 k-points, spin-polarised, light settings) on 4 vCPUs (Intel Xeon), summing to 4.4 min.", "r²SCAN single point (6 atoms, 500 k-points, spin-polarised, light settings): 9 s on 16 vCPUs (Intel Xeon).", "r²SCAN relaxation, 2 runs (3 atoms): 14 s (810 k-points, 7 steps) and 19 s (900 k-points, 6 steps) on 4 vCPUs (Intel Xeon).", "r²SCAN relaxation (3 atoms, 4,624 k-points, 6 steps): 19 s on 16 vCPUs (Intel Xeon).", "r²SCAN single point with band energies (3 atoms, 10×10×10 k-mesh, bands at 317 k-points): 14 s on 4 vCPUs (Intel Xeon).", "Together these used 29 vCPU-minutes."]}}